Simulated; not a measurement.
{"formula": "AgMn4O8", "space_group": "I4/m", "property": "Bader charges", "method": {"name": "r²SCAN+U (U = 1.7 eV on Mn), with Bader's analysis of the density", "program": "our DFT code", "known_error": "In our tests on over 100 crystals, our DFT code's and VASP's mean charges of an element differed by 0.01 e in the median, and by about 0.3 e at most, in perchlorates, where our DFT code's match a calculation with all the electrons."}, "notes": ["A Bader charge is not an oxidation state: in a salt it's usually smaller, and in an alloy it also counts how the atoms share the space.", "Our own script averages the atoms' charges, and gives any maximum of the density on a bond between two like atoms of a non-metal or metalloid to those atoms.", "Electrons between the atoms, as in an electride, count as an atom's unless the density has a maximum there.", "The remaining notes are on the crystal's structure and ground state.", "r²SCAN+U can choose the wrong magnetic order, or give one to a crystal that really has none."], "caution": "The crystal's structure or ground state is in some doubt; see the notes after the results.", "values": {"mean_charges_e": {"Ag": 0.72, "Mn": 1.98, "O": -1.08}, "mean_basin_volumes_Å3": {"Ag": 19.4, "Mn": 6.9, "O": 11.4}}, "structure": {"cell": {"a": 9.719, "c": 2.928}, "sites": [["Ag", "2a", 0, 0, 0], ["Mn", "8h", 0.1681, 0.3514, 0], ["O", "8h", 0.1519, 0.802, 0], ["O", "8h", 0.1635, 0.5449, 0]], "relaxed_in": "r²SCAN+U (U = 1.7 eV on Mn)", "starting_structure": "a calculated one from the Open Quantum Materials Database"}, "ground_state": {"method": "r²SCAN+U", "program": "our DFT code", "energy_above_hull_meV_per_atom": 0, "magnetic_order": "ferromagnetic"}, "notes_on_the_results": {"notes": ["The remaining notes are on the crystal's structure and ground state.", "The crystal comes out as a metal with its U, which suits insulators: a U favours moments, and an order of charges or orbitals that would open a gap can be missed."]}, "run_times": {"this_property": ["Our DFT code, r²SCAN+U single point with Bader charges (13 atoms, 768 k-points, spin-polarised): 37 s on 16 vCPUs (AMD EPYC)."]}}